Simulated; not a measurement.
{"material": "amorphous SiO₂/largely crystalline HfO₂ with an oxide layer of 50% Hg and 50% La", "family": "dipole layers between amorphous silica and largely crystalline hafnia", "design": {"dopant": "La", "codopant": "Hg", "share": 50}, "added_cations_1e14_per_cm2": {"Hg": 3.63, "La": 3.63}, "method": "Learned potentials made this structure. NEP89 quenched the two films, and PET-MAD relaxed them, and then, with every mass set to 25 u, melted the middle of the stack at 5000 K, held it at 3200 K for 4.5 ps, cooled it to 1400 K in 9 ps and then to 100 K, and relaxed it. r²SCAN at 500 eV (PAW, Γ point, dipole correction) then relaxed it for up to 12 steps, towards 0.12 eV/Å. Atoms tagged 0 stayed where the potentials put them, and those tagged 2 moved as one body. The undoped stacks' and crystalline oxides' values were calculated beforehand in the DFT code, with the same PAW files. A threshold shift is the vacuum step of a blank, which is the same stack with a layer of HfO₂, less this stack's.", "check_against_measurements": "This method missed its check: for six elements, differences between mean shifts were 0.32 V off, where 0.25 was allowed and predicting no change gives 0.44. That supports a large change's direction, and not its size. The other quantities are unchecked. No measured shift was compared for Hg.", "limits": "There is no silicon channel, gate metal or fixed charge, and the layer was put at the interface by hand. The potentials have no explicit long-range electrostatics. PET-MAD's energies favour large dipoles more than r²SCAN's do, so it probably exaggerates differences between layers. The slab's free faces can set its gap. The melt's height is fixed by an assumed volume for each oxide, which the added thickness mostly repeats.", "note": "This is one small glass. Its step scatters from glass to glass by 0.6 to 1.2 V, depending on the layer, so only the mean of many is a prediction. A state's shares are as the DFT code divides it among the atoms, and another division would give other shares.", "zero_of_the_shifts": "The blank only adds HfO₂ to HfO₂, which should shift nothing, yet its vacuum step lies 0.26 ± 0.05 V from that of the stack with no layer, for an unknown cause. So the zero of these shifts is unsure by about that much, and those from the blank were mostly more negative than the measured ones.", "r2SCAN": {"vacuum_step_hafnia_less_silica_eV": -2.122, "slab_gap_eV": 3.292, "highest_filled_state_shares": {"O": 0.81, "Si": 0.01, "Hf": 0.03, "La": 0.01, "Hg": 0.14}, "lowest_empty_state_shares": {"O": 0.52, "Si": 0.01, "Hf": 0.07, "La": 0.04, "Hg": 0.36}, "threshold_shift_V": 0.447, "largest_force_left_eV_per_angstrom": 0.078, "dopants": {"Hg": {"effective_coordination_number": 2.53, "oxygen_bond_angstrom": 2.081, "share_of_its_oxygens_on_Si": 0.18, "share_of_its_oxygens_on_Hf": 0.73}, "La": {"effective_coordination_number": 4.9, "oxygen_bond_angstrom": 2.4, "share_of_its_oxygens_on_Si": 0.35, "share_of_its_oxygens_on_Hf": 0.59}}, "Si_O_Si_bridges": 44, "oxygens_on_one_Si": 8, "O_O_bonds": 0}, "structure_from_the_learned_potentials": {"cell_angstrom": [10.5, 10.5, 29.0], "elements": "O O O Si O O O Si Si Si O O O O Si O O O O O O O O O O Si Si O O O Si Si O Si O O Si O O O Si Si Si O Si O O Si O O O O O O O O Si O Si O O Si Si O Si O Si Si O Si O O O Hf O O Hf O O Hf O O O Hf O O Hf Hf Hf O O Hf Hf O O O Hf Hf O O O O O O O Hf O Hf Hf Hf O O O O O O O Hf O O Hf O O Hf O Hf O O O Hf Hf O Hf O O O O O O O O Hf Hf O O O O La O La O O Hg O O Hg O La Hg La O Hg", "tags": "100111011010110110000010100110101110001000001010011100100010110000110111221221111112122221112211212222122111121212221111221121111111212112222121111111111111111111", "positions_angstrom": [[8.402, 10.15, 11.807], [8.244, 7.063, 5.054], [1.873, 1.411, 6.873], [2.117, 4.607, 10.851], [10.47, 4.361, 14.033], [2.154, 6.044, 10.038], [1.326, 9.439, 7.142], [7.119, 6.22, 10.652], [10.198, 2.844, 9.54], [7.905, 9.722, 8.349], [5.438, 3.511, 12.502], [9.821, 8.393, 6.332], [7.991, 7.527, 11.147], [5.654, 0.69, 13.718], [4.308, 3.884, 6.262], [3.843, 0.428, 11.588], [5.875, 3.347, 9.819], [9.495, 9.501, 8.679], [7.973, 9.884, 5.139], [5.726, 4.216, 5.539], [7.394, 2.097, 5.406], [3.8, 10.243, 7.367], [3.113, 5.608, 15.395], [7.485, 3.846, 7.456], [7.416, 5.992, 9.094], [7.238, 3.66, 5.843], [0.405, 1.994, 6.622], [1.021, 3.548, 10.182], [7.406, 4.836, 11.458], [1.698, 5.361, 7.609], [4.936, 7.658, 11.876], [2.68, 9.256, 7.99], [3.508, 3.903, 10.434], [2.863, 9.726, 11.058], [9.765, 1.73, 10.673], [7.784, 0.582, 7.469], [1.443, 4.853, 6.079], [3.001, 4.612, 5.568], [2.037, 4.84, 12.457], [8.394, 4.509, 5.064], [8.338, 4.94, 8.314], [3.43, 1.327, 7.263], [1.965, 6.646, 8.548], [0.536, 7.417, 8.605], [7.4, 9.063, 11.172], [4.382, 4.26, 7.866], [9.187, 4.105, 9.395], [0.031, 8.687, 7.735], [7.431, 8.528, 7.311], [2.409, 9.781, 9.518], [3.585, 8.29, 11.272], [6.014, 8.907, 12.002], [0.649, 3.451, 5.986], [0.347, 5.81, 5.275], [7.037, 9.625, 9.686], [4.195, 2.248, 6.175], [9.213, 5.822, 5.59], [9.158, 5.789, 7.217], [6.488, 3.45, 11.318], [9.852, 1.128, 5.742], [4.79, 6.955, 13.325], [4.165, 0.568, 13.198], [8.248, 0.815, 5.915], [3.086, 7.684, 7.93], [8.273, 8.459, 5.896], [10.147, 2.132, 8.018], [1.853, 9.24, 13.592], [4.38, 3.347, 9.216], [3.798, 1.894, 8.735], [8.665, 1.276, 11.813], [1.567, 9.781, 12.063], [5.547, 6.604, 10.808], [9.076, 1.029, 21.67], [5.152, 9.865, 22.371], [7.002, 2.622, 19.802], [3.878, 2.723, 23.568], [5.351, 6.186, 22.058], [9.367, 9.823, 19.746], [9.601, 7.892, 17.898], [3.195, 4.155, 19.5], [4.437, 2.483, 19.773], [9.978, 4.19, 17.762], [4.376, 4.277, 17.8], [2.772, 7.748, 23.315], [1.112, 6.672, 20.077], [0.984, 4.399, 21.875], [5.245, 2.653, 22.028], [7.706, 0.986, 23.206], [0.314, 6.395, 21.858], [1.93, 4.99, 18.125], [9.475, 2.077, 19.16], [7.879, 0.803, 19.677], [2.532, 4.402, 23.178], [3.333, 9.703, 23.763], [8.944, 3.841, 21.388], [9.407, 7.883, 21.317], [10.413, 2.597, 22.135], [2.946, 0.756, 19.438], [5.951, 8.134, 22.86], [6.8, 5.973, 23.556], [3.738, 4.306, 21.533], [6.266, 4.371, 21.651], [7.154, 4.161, 17.846], [8.666, 9.507, 23.169], [1.077, 8.343, 22.405], [0.232, 6.123, 18.028], [1.819, 2.588, 19.505], [5.64, 9.406, 18.02], [5.76, 2.707, 18.062], [7.927, 7.607, 22.73], [1.661, 0.604, 17.87], [9.074, 2.656, 23.688], [6.97, 0.822, 17.875], [1.401, 2.732, 23.74], [1.502, 6.157, 23.619], [1.056, 0.74, 22.2], [1.647, 9.744, 20.17], [8.313, 7.901, 19.485], [9.89, 1.249, 16.364], [4.135, 9.462, 19.504], [10.163, 9.836, 21.607], [3.805, 7.776, 21.657], [6.835, 9.502, 19.773], [1.412, 5.824, 14.35], [6.089, 0.043, 23.946], [3.441, 6.235, 17.332], [4.353, 0.793, 17.813], [6.355, 9.557, 16.044], [5.764, 2.544, 15.99], [2.662, 8.017, 19.805], [8.541, 3.958, 19.252], [4.487, 7.906, 17.104], [7.838, 4.299, 23.054], [7.052, 6.953, 21.022], [6.369, 0.924, 21.642], [6.814, 7.636, 18.17], [1.659, 2.83, 16.068], [6.599, 2.738, 23.536], [9.23, 6.032, 23.066], [3.755, 0.926, 21.692], [3.957, 6.014, 23.577], [0.498, 2.385, 17.655], [2.631, 1.122, 23.339], [1.968, 7.658, 17.871], [9.107, 5.921, 19.444], [3.82, 6.243, 19.464], [6.724, 5.251, 14.937], [7.332, 1.011, 15.301], [1.0, 10.08, 14.67], [0.673, 2.022, 14.187], [1.57, 7.673, 13.699], [9.029, 1.584, 13.356], [8.618, 4.808, 14.508], [3.237, 1.784, 13.86], [0.412, 6.355, 15.997], [3.45, 1.285, 15.998], [3.449, 9.677, 13.854], [0.44, 9.446, 16.911], [6.839, 6.265, 16.711], [4.686, 4.024, 14.436], [7.351, 2.098, 11.432], [5.48, 8.264, 14.743]]}, "structure_after_r2SCAN": {"cell_angstrom": [10.5, 10.5, 29.0], "elements": "O O O Si O O O Si Si Si O O O O Si O O O O O O O O O O Si Si O O O Si Si O Si O O Si O O O Si Si Si O Si O O Si O O O O O O O O Si O Si O O Si Si O Si O Si Si O Si O O O Hf O O Hf O O Hf O O O Hf O O Hf Hf Hf O O Hf Hf O O O Hf Hf O O O O O O O Hf O Hf Hf Hf O O O O O O O Hf O O Hf O O Hf O Hf O O O Hf Hf O Hf O O O O O O O O Hf Hf O O O O La O La O O Hg O O Hg O La Hg La O Hg", "tags": "100111011010110110000010100110101110001000001010011100100010110000110111221221111112122221112211212222122111121212221111221121111111212112222121111111111111111111", "positions_angstrom": [[8.407, 10.127, 11.773], [8.244, 7.063, 5.054], [1.873, 1.411, 6.873], [2.117, 4.605, 10.835], [10.26, 4.53, 13.702], [2.157, 6.04, 10.038], [1.326, 9.439, 7.142], [7.083, 6.211, 10.636], [10.2, 2.841, 9.531], [7.905, 9.722, 8.349], [5.541, 3.374, 12.501], [9.821, 8.393, 6.332], [7.953, 7.512, 11.151], [5.494, 0.671, 13.607], [4.308, 3.884, 6.262], [3.746, 0.489, 11.489], [5.864, 3.402, 9.777], [9.495, 9.501, 8.679], [7.973, 9.884, 5.139], [5.726, 4.216, 5.539], [7.394, 2.097, 5.406], [3.8, 10.243, 7.367], [2.899, 5.847, 15.234], [7.485, 3.846, 7.456], [7.405, 5.991, 9.085], [7.238, 3.66, 5.843], [0.405, 1.994, 6.622], [1.017, 3.556, 10.181], [7.387, 4.82, 11.43], [1.698, 5.361, 7.609], [4.872, 7.702, 11.799], [2.68, 9.256, 7.99], [3.506, 3.891, 10.44], [2.784, 9.771, 10.992], [9.812, 1.716, 10.672], [7.784, 0.582, 7.469], [1.443, 4.853, 6.079], [3.001, 4.612, 5.568], [2.072, 4.826, 12.452], [8.394, 4.509, 5.064], [8.338, 4.94, 8.314], [3.43, 1.327, 7.263], [1.965, 6.646, 8.548], [0.536, 7.417, 8.605], [7.38, 9.053, 11.15], [4.382, 4.26, 7.866], [9.186, 4.102, 9.396], [0.031, 8.687, 7.735], [7.431, 8.528, 7.311], [2.336, 9.829, 9.465], [3.54, 8.346, 11.173], [5.974, 8.921, 11.943], [0.649, 3.451, 5.986], [0.347, 5.81, 5.275], [7.02, 9.615, 9.669], [4.195, 2.248, 6.175], [9.213, 5.822, 5.59], [9.158, 5.789, 7.217], [6.513, 3.405, 11.254], [9.852, 1.128, 5.742], [4.656, 7.052, 13.262], [4.004, 0.65, 13.098], [8.248, 0.815, 5.915], [3.086, 7.684, 7.93], [8.273, 8.459, 5.896], [10.147, 2.132, 8.018], [1.655, 9.364, 13.485], [4.368, 3.347, 9.206], [3.798, 1.894, 8.735], [8.633, 1.254, 11.721], [1.446, 9.845, 11.928], [5.508, 6.595, 10.794], [8.639, 1.28, 21.414], [4.715, 10.117, 22.115], [6.754, 2.874, 19.552], [3.442, 2.974, 23.313], [4.914, 6.437, 21.803], [9.124, 10.077, 19.44], [9.272, 8.082, 17.64], [2.946, 4.428, 19.245], [4.192, 2.76, 19.554], [9.737, 4.454, 17.576], [4.17, 4.581, 17.592], [2.335, 8.0, 23.059], [0.837, 6.97, 19.886], [0.547, 4.65, 21.62], [4.808, 2.904, 21.772], [7.269, 1.237, 22.951], [-0.123, 6.646, 21.602], [1.69, 5.257, 17.892], [9.292, 2.366, 19.023], [7.644, 1.092, 19.373], [2.095, 4.653, 22.922], [2.896, 9.954, 23.508], [8.522, 4.1, 21.163], [8.982, 8.161, 21.078], [9.976, 2.848, 21.88], [2.699, 1.015, 19.212], [5.514, 8.385, 22.604], [6.363, 6.225, 23.3], [3.301, 4.557, 21.277], [5.829, 4.623, 21.396], [6.953, 4.402, 17.585], [8.229, 9.758, 22.913], [0.64, 8.595, 22.15], [-0.023, 6.379, 17.828], [1.593, 2.855, 19.223], [5.368, 9.666, 17.81], [5.518, 3.007, 17.818], [7.49, 7.859, 22.474], [1.472, 0.894, 17.586], [8.638, 2.907, 23.432], [6.766, 1.151, 17.583], [0.964, 2.983, 23.485], [1.065, 6.408, 23.364], [0.619, 0.991, 21.944], [1.386, 10.02, 19.863], [7.995, 8.117, 19.222], [9.674, 1.524, 16.208], [3.926, 9.748, 19.409], [9.726, 10.087, 21.351], [3.368, 8.027, 21.401], [6.63, 9.773, 19.462], [1.179, 5.965, 14.229], [5.652, 0.294, 23.69], [3.208, 6.524, 17.126], [4.144, 1.011, 17.622], [6.248, 9.749, 15.91], [5.455, 2.825, 15.752], [2.373, 8.303, 19.538], [8.294, 4.215, 19.029], [4.152, 8.267, 16.943], [7.401, 4.551, 22.798], [6.645, 7.203, 20.767], [5.932, 1.176, 21.386], [6.471, 7.784, 17.969], [1.425, 3.161, 15.809], [6.162, 2.99, 23.281], [8.793, 6.283, 22.81], [3.318, 1.178, 21.437], [3.52, 6.265, 23.322], [0.312, 2.696, 17.43], [2.194, 1.373, 23.083], [1.655, 7.89, 17.616], [8.879, 6.164, 19.325], [3.566, 6.516, 19.249], [6.556, 5.455, 14.707], [7.114, 1.301, 15.117], [0.768, 10.24, 14.501], [0.544, 2.234, 13.96], [1.367, 7.796, 13.569], [8.886, 1.671, 13.258], [8.414, 4.961, 14.222], [3.094, 1.914, 13.681], [0.106, 6.471, 15.785], [3.279, 1.518, 15.796], [3.246, 9.789, 13.766], [0.087, 9.785, 16.762], [6.61, 6.476, 16.466], [4.464, 4.35, 14.122], [7.35, 2.033, 11.188], [5.37, 8.454, 14.611]]}, "run_times": ["melt and quench of 2 cells with the learned potential PET-MAD, 64 runs (162 atoms): 2,483 to 5,645 s each on 4 vCPUs (AMD EPYC, Intel Xeon).", "r²SCAN relaxation, 117 runs (162 atoms): 129 to 1,489 s each on 16 vCPUs (AMD EPYC, Intel Xeon).", "HSE06 single point, 3 runs (162 atoms): 426 to 849 s each on 16 vCPUs (AMD EPYC, Intel Xeon)."]}